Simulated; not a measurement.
{"material": "amorphous Si₃₈Se₆₂", "nominal_atomic_percent": {"Se": 62.0, "Si": 38.0}, "how_its_cells_were_made": "A learned potential (a NEP) cooled 6 melts of about 100 atoms (starting temperature 1200 K) at 0.7 K/ps, under 0.3 GPa, and another, PET-MAD, annealed them. VASP, in r²SCAN+rVV10 without spin, then relaxed each glass's atoms and volume at 0 K. The melts were cooled under a load, which was chosen to bring six trial glasses near their measured densities. So fast a quench leaves more disorder than a real glass has, and the composition may really crystallise or unmix.", "cell": "Number 2 of 6. One cell's values scatter about the glass's.", "atoms_in_the_cell": {"Se": 62, "Si": 38}, "structure": {"method": "A learned potential's quench, last relaxed in r²SCAN+rVV10 by our DFT code.", "cubic_cell_side_angstrom": 14.667, "positions_angstrom": {"Se": [[6.35, 13.04, 3.9], [8.32, 6.62, 3.72], [0.63, 6.2, 7.77], [1.07, 10.36, 6.47], [4.87, 11.35, 1.22], [7.01, 1.86, 2.95], [5.25, 5.1, 8.57], [0.22, 7.67, 0.46], [13.83, 9.23, 9.36], [7.3, 0.78, 11.78], [3.43, 1.57, 11.64], [7.94, 9.45, 1.06], [14.16, 3.58, 2.55], [1.45, 11.11, 0.17], [6.22, 4.1, 12.22], [4.41, 6.99, 11.67], [2.92, 10.54, 10.93], [9.94, 3.82, 12.26], [14.23, 13.9, 1.57], [12.66, 12.17, 7.18], [4.96, 13.68, 9.55], [9.84, 12.12, 4.85], [3.86, 8.61, 8.29], [0.95, 0.21, 8.53], [12.47, 8.39, 6.26], [12.47, 10.09, 14.48], [12.58, 12.02, 10.89], [2.25, 12.44, 3.66], [11.06, 14.35, 13.03], [3.01, 3.5, 3.67], [7.5, 3.78, 5.91], [2.39, 3.31, 7.46], [13.66, 10.38, 3.16], [12.05, 5.73, 8.98], [9.86, 10.24, 9.05], [2.36, 9.01, 3.21], [13.38, 2.98, 6.98], [0.37, 3.58, 10.36], [8.5, 0.48, 6.19], [8.31, 7.27, 11.99], [6.45, 10.26, 10.59], [7.49, 7.81, 7.09], [0.74, 0.69, 5.04], [4.84, 0.93, 5.98], [0.12, 0.1, 12.01], [11.82, 6.68, 1.62], [5.43, 4.4, 1.28], [2.01, 3.9, 14.22], [6.06, 9.74, 4.29], [10.96, 12.93, 1.5], [13.08, 3.05, 13.66], [12.23, 1.11, 9.78], [3.12, 0.3, 0.57], [11.97, 7.03, 12.46], [9.83, 13.76, 8.89], [7.45, 14.03, 0.4], [4.81, 12.9, 12.95], [4.74, 6.51, 5.32], [4.54, 7.72, 1.32], [6.9, 11.76, 7.22], [9.28, 3.97, 1.43], [11.3, 0.98, 3.67]], "Si": [[14.46, 1.35, 10.13], [8.23, 12.01, 9.28], [6.34, 6.31, 12.77], [6.87, 1.68, 5.21], [5.35, 7.12, 7.54], [4.53, 8.97, 10.5], [11.23, 12.01, 9.01], [2.77, 10.93, 2.03], [4.8, 11.85, 10.94], [13.37, 7.38, 8.1], [13.96, 4.52, 8.56], [3.48, 2.14, 13.87], [1.01, 10.57, 4.22], [9.94, 13.82, 3.33], [1.15, 2.18, 3.37], [5.68, 3.0, 14.17], [12.63, 14.24, 11.41], [1.08, 0.93, 1.39], [0.17, 2.82, 0.45], [7.72, 14.39, 2.66], [5.13, 0.02, 11.59], [8.08, 7.22, 1.49], [5.86, 9.47, 2.0], [7.48, 1.42, 14.0], [5.42, 4.44, 6.37], [9.98, 5.99, 13.0], [9.56, 2.65, 14.22], [13.58, 10.13, 7.27], [3.77, 2.91, 5.73], [12.69, 7.81, 14.51], [9.88, 6.02, 0.66], [14.39, 9.86, 1.02], [6.17, 6.38, 0.47], [12.14, 0.21, 1.68], [6.79, 7.72, 4.93], [11.58, 1.46, 14.42], [7.87, 12.97, 5.64], [0.7, 1.85, 6.98]]}}, "density": {"method": "The volume that VASP's r²SCAN+rVV10 gave after the learned potential's quench.", "known_error": "It was about 4% under the measured density in 32 chalcogenide glasses and films.", "g_per_cm3": 3.14}, "thermal_conductivity": {"method": "Calculated by the harmonic theory of Allen and Feldman, in r²SCAN+rVV10 without spin, by our plane-wave PAW DFT code. That relaxed the cell's atoms again at its volume, to 0.003 eV/Å, and found its force constants by perturbation theory, at 300 eV and Γ. They were interpolated to 4×4×4 wavevectors, with the long-ranged forces of the Born charges. A mode's diffusivity sums its couplings to the others by the heat flux, and we gave that sum's delta function a Gaussian's standard deviation of 0.54 meV, which is four spacings of the lower half of the modes. The modes have Bose–Einstein statistics, and the structure is frozen at every temperature. Anharmonicity, the long free paths of sound waves, any electrons' heat and a film's interfaces are left out.", "known_error": "It usually reads low, and it failed its check on changes. For about 35 chalcogenide glasses and films at room temperature, it gave a median of about 0.75 of the measured value, and 0.6 to 1.15 for eight in ten. Most bulk selenides read about 0.7, as did Ge₂Sb₂Te₅, the best-measured film, while one laboratory's films and two Te-rich glasses mostly read high. It followed the changes among bulk Ge–Ga–Se glasses, but among like tellurides it did worse than assuming none. Other temperatures are unchecked, and many such glasses soften or crystallise below 600 K.", "at_300_k_w_per_m_k": 0.166, "along_x_y_and_z_at_300_k_w_per_m_k": [0.17, 0.182, 0.146], "by_temperature_w_per_m_k": {"100 K": 0.129, "150 K": 0.145, "200 K": 0.155, "250 K": 0.162, "300 K": 0.166, "400 K": 0.171, "500 K": 0.173, "600 K": 0.175}}, "dielectric_response": {"method": "Perturbation theory in r²SCAN+rVV10 by our DFT code, on one shifted k-point, with the ions' part from the harmonic modes at Γ. One soft mode can dominate that part in a cell.", "known_error": "These weren't checked against measurements, and defect levels in a quenched cell's gap can inflate them. In 99 chalcogenide cells the electronic constant was a median 6% above that of a method in VASP, and the static one 9%.", "electronic_dielectric_constant": 4.79, "static_dielectric_constant": 6.36, "mean_born_charges_e": {"Se": -1.17, "Si": 1.91}}, "run_times": ["r²SCAN+rVV10 relaxation, perturbation theory with a field and Allen–Feldman sums in our DFT code (100 atoms): 815 s on 16 vCPUs (AMD EPYC)."]}